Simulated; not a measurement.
{"formula": "La6Si2C", "space_group": "P2_1/c", "property": "relaxed structure and formation energy", "method": {"name": "r²SCAN", "program": "dft", "known_error": "On alloys and other crystals with few anions or none in our tests, it missed measured formation enthalpies by 0.05 eV per atom and volumes by 1.5% on average. Its competing phases and elements may have used any of our builds. Put on one zero, their energies agreed within 0.13 meV per atom in nine of ten, but about one magnetic run in fifty ended in another state."}, "notes": ["A learned potential took the relaxation's first steps, and DFT finished it. No distortion of lower symmetry was looked for, except any that an order of spins or orbitals brings, so the crystal may be unstable against one.", "The hull is built from a list of measured and predicted phases of these elements, in the same method. Most of those were relaxed by a learned potential and then loosely by DFT, which in a few left the potential's cell as it was.", "The states at the Fermi level are averaged over about 0.1 eV.", "A label such as La1 counts that element's sites, in the structure's order.", "Our list of phases has no other structure of this formula, so none was compared.", "r²SCAN can give a metal moments that are too large, or that the real one lacks, and can choose the wrong order."], "caution": "Some of these results are doubtful; see the notes after them.", "values": {"formation_energy_eV_per_atom": -0.467, "energy_above_hull_meV_per_atom": 8, "cohesive_energy_eV_per_atom": 4.97, "band_gap_eV": 0.0, "states_at_fermi_level_per_eV_per_atom": 0.58, "unenhanced_sommerfeld_coefficient_mJ_per_K2_per_mol_of_atoms": 1.37, "density_g_per_cm3": 5.51, "volume_Å3_per_atom": 30.19, "magnetic_order": "ferromagnetic", "kind_of_order_is_decided_in_this_method": false, "net_moment_μB_per_formula_unit": 3.66, "dimensions_of_bonding": 3, "is_polar": false, "nearest_neighbours_Å": {"La–C": 2.59, "La–Si": 3.09}, "neighbours": {"La1": "1 C at 2.59 Å, 3 Si (1 at 3.12, 1 at 3.21 and 1 at 3.87 Å) and 9 La at 3.65 to 4.20 Å", "La2": "1 C at 2.71 Å, 3 Si (2 at 3.19 and 1 at 3.51 Å) and 9 La at 3.57 to 4.06 Å", "La3": "1 C at 2.60 Å, 3 Si (1 at 3.09, 1 at 3.13 and 1 at 3.47 Å) and 8 La at 3.57 to 4.02 Å", "Si": "9 La at 3.09 to 3.87 Å", "C": "6 La (2 at 2.59, 2 at 2.60 and 2 at 2.71 Å) [CLa₆ octahedron, angles 85 to 95°]"}, "lowest_mixture_of_other_formulas": [{"formula": "La5Si3", "space_group": "I4/mcm", "share_of_atoms": 0.593, "formation_energy_eV_per_atom": -0.676, "structure_is_from": "the Materials Project"}, {"formula": "La2C", "space_group": "R-3m", "share_of_atoms": 0.333, "formation_energy_eV_per_atom": -0.223, "structure_is_by_analogy": true}, {"formula": "La", "share_of_atoms": 0.074}], "energy_above_that_mixture_meV_per_atom": 8}, "structure": {"cell": {"a": 6.676, "b": 8.016, "c": 11.963, "beta": 121.92}, "sites": [["La", "4e", 0.1219, 0.0293, 0.2435], ["La", "4e", 0.2014, 0.6941, 0.0555], ["La", "4e", 0.3798, 0.1599, 0.0537], ["Si", "4e", 0.318, 0.1161, 0.7481], ["C", "2a", 0, 0, 0]], "relaxed_in": "r²SCAN", "before_relaxation": {"source": "a calculated one from the Alexandria database", "space_group": "P2_1/c", "cell": {"a": 6.539, "b": 8.273, "c": 11.453, "beta": 122.34}, "sites": [["La", "4e", 0.1408, 0.0363, 0.2548], ["La", "4e", 0.1882, 0.7074, 0.0534], ["La", "4e", 0.3882, 0.1557, 0.053], ["Si", "4e", 0.3061, 0.114, 0.7406], ["C", "2a", 0, 0, 0]]}}, "notes_on_the_results": {"notes": ["The formation energy is relative to double hcp La, diamond Si and graphite.", "The magnetic order is undecided, since a rougher run with opposed spins, which are slight within the atomic spheres, ended near or below parallel spins and wasn't followed up."]}, "run_times": {"relaxation_and_ground_state": ["The learned potential PET-MAD, first guess at the structure, which DFT may not use (18 atoms): 10 s on 4 vCPUs (Intel Xeon).", "r²SCAN single point (18 atoms, 24 k-points, spin-polarised): 85 s on 4 vCPUs (AMD EPYC).", "r²SCAN single point, 20 runs: from 9 s (18 atoms, 72 k-points, light settings) to 1.8 min (36 atoms, 36 k-points, spin-polarised, light settings) on 16 vCPUs, summing to 17 min.", "r²SCAN relaxation, 3 runs (18 atoms, 72 k-points, 6 steps): from 25 s to 1.7 min (spin-polarised) on 16 vCPUs (AMD EPYC), summing to 3.4 min.", "r²SCAN single point with band energies, 2 runs (18 atoms, 180 k-points, spin-polarised): 1.7 min (bands at 17 k-points) and 1.9 min (bands at 159 k-points) on 16 vCPUs (AMD EPYC).", "Together these used 6.4 vCPU-hours."]}}